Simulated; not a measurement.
{"formula": "Sb2Te3", "space_group": "R-3m", "property": "electric field gradients and quadrupole couplings", "method": {"name": "r²SCAN+rVV10", "program": "dft", "known_error": "In our tests on 74 crystals, 83 quadrupole couplings of various elements lay typically 10% from the measured ones, and within 25% four times in five, though small ones can be far off."}, "notes": ["The gradients are for atoms at rest. Vzz is the tensor's principal value of largest size. A coupling is the size of eQVzz/h, for the isotope's tabulated quadrupole moment Q (Stone, IAEA, INDC(NDS)-0833, 2021). A site's number counts its element's sites in the structure's order.", "Spin–orbit coupling is left out, which can move the gradients at and beside Sb and Te. In our tests it moved some heavy elements' by next to nothing, and Bi's in Bi₂Se₃ by over half.", "The remaining notes are on the crystal's structure and ground state.", "The ground state's two gaps alone don't show whether spin–orbit coupling has inverted the bands.", "Without spin–orbit coupling, a narrow gap in r²SCAN+rVV10 of a compound of Sb, Te, Hg or Tl can be too wide as well as too narrow.", "With spin–orbit coupling a gap in r²SCAN+rVV10 is usually too narrow, unless the bands are inverted, so it needn't be nearer the real one than the gap without."], "caution": "The crystal's structure or ground state is in some doubt; see the notes after the results.", "values": {"sites": {"Sb": {"Vzz_1e21_V_per_m2": 0.98, "asymmetry": 0.0, "Vzz_axis": "along c", "isotope": "121Sb", "quadrupole_coupling_size_MHz": 12.8, "highest_NQR_line_MHz": 3.85}, "Te1": {"Vzz_1e21_V_per_m2": 11.8, "asymmetry": 0.0}, "Te2": {"Vzz_1e21_V_per_m2": -3.55, "asymmetry": 0.0}}}, "structure": {"cell": {"a": 4.284, "c": 31}, "sites": [["Sb", "6c", 0, 0, 0.3971], ["Te", "3a", 0, 0, 0], ["Te", "6c", 0, 0, 0.2148]], "relaxed_in": "r²SCAN+rVV10", "starting_structure": "a measured one from the Crystallography Open Database"}, "ground_state": {"method": "r²SCAN+rVV10", "program": "dft", "energy_above_hull_meV_per_atom": 0, "magnetic_order": "none"}, "notes_on_the_results": {"notes": ["By Löwdin's projections, Sb's p orbital along the axis of Vzz holds 0.91 electrons, and the two across it 0.92 each on average. These counts move charge from anions to cations, so they compare only between sites with like neighbours, and to about 0.03 electron. So small an imbalance says little about the gradient.", "The remaining notes are on the crystal's structure and ground state.", "Learned potentials relaxed some other structures of this formula and put them higher, and DFT didn't calculate them, so one may still be lower."]}, "run_times": {"this_property": ["r²SCAN+rVV10 single point with electric field gradients (5 atoms, 338 k-points): 22 s on 4 vCPUs (AMD EPYC).", "r²SCAN+rVV10 single point (5 atoms, 338 k-points): 27 s on 4 vCPUs (AMD EPYC).", "Together these used 3.3 vCPU-minutes."]}}